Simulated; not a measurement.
{"formula": "ZnGeAs0.5P1.5", "space_group": "I-42d", "property": "random alloy", "of": {"alloy": "ZnGe(As1-xPx)2", "x": 0.75}, "method": {"name": "r²SCAN on a special quasirandom cell of 112 atoms, at 0 K and without the entropy of mixing; the gap is HSE06's without spin–orbit coupling, self-consistent on one k-point, plus what a dense mesh adds in the end members, and with degenerate band edges averaged", "program": "The DFT code, and icet 4.0 for the arrangement", "known_error": "In our tests on 14 alloys of tetrahedral semiconductors, the gap (with spin–orbit coupling, where that was calculated) was on average 0.2 eV narrower than the measured one (mostly at low temperature); outside the nitrides the bowing was on average 0.1 eV off, and usually too small; and six alloys' interaction parameters lay on average 0.03 eV from those fitted to phase diagrams, usually above."}, "notes": ["The distances are means over each shared site's 4 nearest atoms.", "The formation energy is relative to hcp Zn, diamond Ge, black As (not its usual form) and black P (measured enthalpies usually start from red P or else from white P, which lies higher).", "Coordinates of k are in the reciprocal axes of the conventional cell."], "structure": {"cell": {"a": 5.502, "c": 10.845}, "sites": [["Zn", "4a", 0, 0, 0], ["Ge", "4b", 0, 0, 0.5], [{"As": 0.25, "P": 0.75}, "8d", 0.2533, 0.25, 0.125]], "relaxed_in": "r²SCAN", "starting_structure": "one between the relaxed ZnGeAs2 and ZnGeP2, both begun in the structure of ZnGeAs2, which is a measured one from the Crystallography Open Database"}, "values": {"band_gap_eV": 1.78, "band_gap_with_spin_orbit_eV": 1.75, "gap_type": "indirect", "valence_top_at": "Γ", "conduction_bottom_at": "near k = (0.14, 0, 1)", "least_direct_gap_eV": 1.94, "gaps_to_the_conduction_edge_at_other_points_eV": {"zone-boundary point k = (0.5, 0.5, 0)": 1.83}, "bowing_at_this_x_eV": 0.22, "end_members_gaps_in_this_structure_eV": {"ZnGeAs2": 1.04, "ZnGeP2": 1.89}, "mixing_energy_meV_per_atom": 4.5, "interaction_parameter_eV_per_shared_site": 0.048, "formation_energy_eV_per_atom": -0.27, "density_g_per_cm3": 4.49, "volume_Å3_per_atom": 20.52, "volume_above_vegards_law_percent": -0.1, "mean_nearest_neighbour_distances_Å": {"Zn–As": 2.44, "Zn–P": 2.36, "Ge–As": 2.42, "Ge–P": 2.34}}, "ground_state": {"method": "r²SCAN", "program": "dft", "energy_above_hull_meV_per_atom": 4}, "notes_on_the_results": {"notes": ["The gap with spin–orbit coupling is HSE06's, less the 0.03 eV that the coupling takes from r²SCAN's gap in this cell.", "The bowing is of the gap from Γ to near k = (0.14, 0, 1), which is 1.62 eV in ZnGeAs2 and 1.89 in ZnGeP2.", "The structure is the supercell's average, in ZnGeAs2's symmetry, and the atoms lie up to 0.12 Å from its sites. A learned potential took the relaxation's first steps, and DFT finished it."]}, "run_times": {"this_property": ["r²SCAN single point, 3 runs (8 atoms): from 9 s (75 k-points, spin-polarised) to 9 s (200 k-points) on 4 vCPUs (AMD EPYC), summing to 27 s.", "r²SCAN relaxation (8 atoms, 5×5×5 k-mesh, 5 steps): 12 s on 4 vCPUs (AMD EPYC).", "r²SCAN single point with band energies, 2 runs (8 atoms, 147 k-points): 9 s (bands at 13 k-points) and 14 s (bands at 70 k-points) on 4 vCPUs (AMD EPYC).", "The learned potential PET-MAD, first guess at the structure, which DFT may not use (8 atoms): 13 s on 4 vCPUs (Intel Xeon).", "r²SCAN single point, 4 runs (8 atoms): from 16 s to 23 s (both of those: 112 k-points) on 4 vCPUs, summing to 77 s.", "r²SCAN relaxation (8 atoms, 75 k-points, 5 steps): 12 s on 4 vCPUs (Intel Xeon).", "r²SCAN relaxation (112 atoms, 2×2×2 k-mesh, 5 steps): 2.3 min on 16 vCPUs (Intel Xeon).", "r²SCAN single point with band energies, 4 runs (8 atoms): from 8 s (14 k-points, bands at 4 k-points) to 27 s (75 k-points, bands at 62 k-points) on 4 vCPUs (Intel Xeon), summing to 58 s.", "r²SCAN single point with band energies (112 atoms, 1 k-point, bands at 7 k-points): 1.8 min on 16 vCPUs (Intel Xeon).", "The learned potential PET-MAD, relaxations of the shaken end members, with the choice of their supercell (112 atoms): 32 s on 4 vCPUs (Intel Xeon).", "HSE06 single point with band energies, 4 runs (8 atoms, bands at 4 k-points): from 13 s (14 k-points) to 43 s (5×5×5 k-mesh) on 16 vCPUs, summing to 1.7 min.", "icet and the learned potential PET-MAD, search for a special quasirandom structure, and its relaxation to start DFT from (112 atoms): 31 s on 4 vCPUs (Intel Xeon).", "r²SCAN+SOC single point with band energies, 2 runs (8 atoms, 14 k-points, bands at 4 k-points): 16 to 24 s each on 4 vCPUs (Intel Xeon).", "r²SCAN+SOC single point with band energies (112 atoms, 1 k-point, bands at 2 k-points): 2.4 min on 16 vCPUs (Intel Xeon).", "HSE06 single point with unfolded bands (112 atoms, 1 k-point, bands at 3 k-points): 58 min on 32 vCPUs (Intel Xeon).", "Together these used 34 vCPU-hours.", "Its runs, timed or not, include those on its pure end members."]}}